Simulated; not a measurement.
{"formula": "C20H22B2N2O14", "space_group": "P-1", "property": "orbital make-up of the electronic states", "method": {"name": "r²SCAN+rVV10, with Löwdin's projections of the states", "program": "our DFT code", "known_error": "In our tests on 61 crystals, our DFT code and VASP agreed within 0.05 eV on a centre and 1 point on a share nine times in ten, but another choice of orbitals often changes a share by 10 to 60% of itself, and typically moves a centre by 0.1 eV, or by 0.3 for an early metal's d and 0.7 for a metal's p."}, "notes": ["Our DFT code projects the states on free atoms' orbitals, made orthogonal by Löwdin's method, and our own script averages over energy, so counts and shares are approximate.", "A shell's centre is the mean energy of the middle 80% of its filled states, over all its element's atoms, and its marks are the means around their 10% and 90% points. Its count includes its share of the bonds, so a formally empty shell has one too.", "Energies are from the valence-band top, and states are counted down to −12 eV. A shell may have gaps between its marks, so its centre is a mean and needn't be a level. Weight in a distant band can pull a mark far out, and the centre too.", "The shares of the highest filled and the lowest empty state are means over any states that are degenerate with them. Those within 0.3 eV can differ, since a flatter band nearby can outweigh that state.", "The rest of the states lies in shells that aren't named, such as most elements' outer s, or in no orbital, as between the atoms.", "The remaining notes are on the crystal's structure and ground state.", "In a crystal of molecules, the gap in r²SCAN+rVV10 was typically 35 to 45% narrower than by G₀W₀ in our tests."], "caution": "Some of these results are doubtful; see the notes after them.", "values": {"filled_shells": {"C 2p": {"electrons_per_atom": 2.6, "centre_eV": -4.65, "lower_mark_eV": -9.7, "upper_mark_eV": -0.9}, "H 1s": {"electrons_per_atom": 0.5, "centre_eV": -6.09, "lower_mark_eV": -9.6, "upper_mark_eV": -2.7}, "B 2p": {"electrons_per_atom": 1.3, "centre_eV": -4.15, "lower_mark_eV": -8.2, "upper_mark_eV": -2.0}, "O 2p": {"electrons_per_atom": 4.8, "centre_eV": -3.15, "lower_mark_eV": -7.5, "upper_mark_eV": -0.6}, "N 2p": {"electrons_per_atom": 3.5, "centre_eV": -6.12, "lower_mark_eV": -10.6, "upper_mark_eV": -1.8}}, "shares_within_0.3_eV_of_the_valence_band_top_percent": {"O 2p": 76, "C 2p": 22, "the rest": 1}, "shares_within_0.3_eV_of_the_conduction_band_bottom_percent": {"C 2p": 71, "O 2p": 26, "the rest": 3}, "shares_of_the_highest_filled_state_percent": {"C 2p": 83, "O 2p": 16}, "shares_of_the_lowest_empty_state_percent": {"C 2p": 69, "O 2p": 27, "the rest": 3}}, "structure": {"cell": {"a": 3.545, "b": 10.158, "c": 15.127, "alpha": 103.14, "beta": 90.65, "gamma": 99.06}, "sites": [["C", "2i", 0.0014, 0.0345, 0.3202], ["C", "2i", 0.0167, 0.6304, 0.0495], ["C", "2i", 0.0527, 0.3071, 0.4037], ["C", "2i", 0.0913, 0.7435, 0.6845], ["C", "2i", 0.1126, 0.399, 0.0414], ["C", "2i", 0.129, 0.5352, 0.0933], ["C", "2i", 0.1494, 0.0807, 0.4087], ["C", "2i", 0.1756, 0.2188, 0.4526], ["C", "2i", 0.2245, 0.2762, 0.0702], ["C", "2i", 0.2551, 0.5945, 0.1929], ["H", "2i", 0.0281, 0.0712, 0.7177], ["H", "2i", 0.0324, 0.7345, 0.089], ["H", "2i", 0.0672, 0.4152, 0.4339], ["H", "2i", 0.1922, 0.6813, 0.7258], ["H", "2i", 0.2455, 0.9173, 0.79], ["H", "2i", 0.2445, 0.0076, 0.4423], ["H", "2i", 0.3875, 0.3969, 0.191], ["H", "2i", 0.3742, 0.0517, 0.0875], ["H", "2i", 0.4098, 0.4366, 0.6556], ["H", "2i", 0.3865, 0.065, 0.9213], ["H", "2i", 0.4073, 0.7677, 0.3404], ["B", "2i", 0.3334, 0.2765, 0.5547], ["O", "2i", 0.1729, 0.163, 0.0169], ["O", "2i", 0.228, 0.7147, 0.2278], ["O", "2i", 0.2974, 0.4079, 0.5932], ["O", "2i", 0.3792, 0.2911, 0.1505], ["O", "2i", 0.3884, 0.5167, 0.2375], ["O", "2i", 0.4901, -0.0021, 0.1229], ["O", "2i", 0.4962, 0.1923, 0.596], ["N", "2i", 0.1146, 0.8771, 0.7237]], "relaxed_in": "r²SCAN+rVV10", "starting_structure": "a measured one from the Crystallography Open Database"}, "ground_state": {"method": "r²SCAN+rVV10", "program": "our DFT code", "energy_above_hull_meV_per_atom": 185, "magnetic_order": "none"}, "notes_on_the_results": {"notes": ["What a shell has below the lowest energy that is counted, as in the 2s bands of N, O and F, is left out, so its count can be short. That limit may run through a band here, so the marks and centres of N 2p may depend on it.", "The remaining notes are on the crystal's structure and ground state.", "Its volume ends 5% smaller than in the measured structure from which it began. The calculation leaves out thermal and zero-point expansion."]}, "run_times": {"this_property": ["Our DFT code, r²SCAN+rVV10 single point with density of states (60 atoms, 63 k-points, 384-point k-mesh for the density of states): 1.8 min on 16 vCPUs (AMD EPYC)."]}}